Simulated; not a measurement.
{"formula": "La4NiAg", "space_group": "P2_1/m", "property": "plasma frequency and Fermi velocity", "method": {"name": "r²SCAN", "program": "The DFT code and BoltzTraP2 26.3.1", "known_error": "In our tests on 28 metals, its plasma frequencies missed the measured ones by 13% in the median and were mostly too high, most of all in the magnets Fe and FeSn, at 1.7 and 2.6 times the measured."}, "notes": ["BoltzTraP2 interpolated the bands from 1222 irreducible k-points. The sums over the Fermi surface are at 300 K, without spin–orbit coupling. The plasma frequency is Drude's, unscreened. All electrons are taken to have one mean free path λ, which isn't calculated. Correlations that make electrons heavier are left out.", "These are the figures of the magnetic order that is given, and can change much with that order."], "caution": "The crystal's structure or ground state is in some doubt; see the notes after the results.", "values": {"plasma_frequency_eV": 1.98, "rms_fermi_velocity_1e5_m_per_s": 2.42, "resistivity_times_mean_free_path_1e-16_ohm_m2": 31.9, "lowest_plasma_frequency_eV": 1.88, "highest_plasma_frequency_eV": 2.07, "resistivity_times_mean_free_path_along_best_axis_1e-16_ohm_m2": 28.7, "resistivity_times_mean_free_path_along_worst_axis_1e-16_ohm_m2": 35.3}, "structure": {"cell": {"a": 6.403, "b": 7.276, "c": 8.276, "beta": 109.51}, "sites": [["La", "2e", 0.0625, 0.25, 0.4207], ["La", "2e", 0.0791, 0.25, 0.8712], ["La", "4f", 0.4774, 0.0054, 0.2737], ["Ni", "2e", 0.7088, 0.25, 0.5538], ["Ag", "2e", 0.7151, 0.25, 0.0564]], "relaxed_in": "r²SCAN", "starting_structure": "a calculated one from the Alexandria database"}, "ground_state": {"method": "r²SCAN", "program": "dft", "energy_above_hull_meV_per_atom": 27, "magnetic_order": "antiferromagnetic"}, "notes_on_the_results": {"notes": ["The plasma frequency is 2.07 eV along [101], 2.00 along b and 1.88 at 17° from [10−1], with a root mean square of 1.98. On their own k-mesh, these sums have 0.78 states per eV and atom at the Fermi level.", "The resistivity times λ is 28.7 × 10⁻¹⁶ Ω m² along [101], 32.4 along b and 35.3 at 15° from [10−1], with a harmonic mean of 31.9.", "The remaining notes are on the crystal's structure and ground state.", "DFT often gives a metal weak moments that the real one lacks, so this one's may not be real."]}, "run_times": {"this_property": ["r²SCAN single point with band energies, 8 runs (12 atoms, 252 k-points, spin-polarised): from 2.6 min (bands at 66 k-points) to 5.3 min (bands at 320 k-points) on 16 vCPUs (AMD EPYC), summing to 36 min.", "BoltzTraP2, band interpolation and Boltzmann transport, 4 runs (12 atoms, 18 bands): from 4 s (66 irreducible k-points) to 10 s (1,222 irreducible k-points) on 4 vCPUs (AMD EPYC), summing to 24 s.", "Together these used 9.5 vCPU-hours."]}}